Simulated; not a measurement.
{"formula": "ZrGe2O6", "space_group": "C2/c", "property": "relaxed structure and formation energy", "method": {"name": "r²SCAN", "program": "dft", "known_error": "On oxides and halides in our tests, it missed measured formation enthalpies by 0.07 eV per atom and volumes by 1% on average. Its competing phases and elements may have used one too. Put on one zero, their energies agreed within 0.13 meV per atom in nine of ten, but about one magnetic run in fifty ended in another state."}, "notes": ["A learned potential took the relaxation's first steps, and DFT finished it. No distortion of lower symmetry was looked for, except any that an order of spins or orbitals brings, so the crystal may be unstable against one.", "The hull is built from a list of measured and predicted phases of these elements, in the same method. Most of those were relaxed by a learned potential and then loosely by DFT, which in a few left the potential's cell as it was.", "In our tests the cohesive energies of 22 transition metals missed by 0.4 eV per atom on average, and a compound carries its elements' errors in proportion.", "A label such as O1 counts that element's sites, in the structure's order.", "The formation energy is relative to ω-Zr (lower in r²SCAN than its usual form), diamond Ge and O₂ molecules.", "Our list of phases has no other structure of this formula, so none was compared.", "The gap in r²SCAN is typically 20 to 30% too narrow, by our tests."], "values": {"formation_energy_eV_per_atom": -2.404, "energy_above_hull_meV_per_atom": 69, "cohesive_energy_eV_per_atom": 5.79, "band_gap_eV": 4.84, "gap_is_direct": false, "least_direct_gap_eV": 4.87, "density_g_per_cm3": 4.32, "volume_Å3_per_atom": 14.21, "magnetic_order": "none", "dimensions_of_bonding": 3, "is_polar": false, "nearest_neighbours_Å": {"Ge–O": 1.73, "Zr–O": 1.97}, "neighbours": {"Zr": "6 O (2 at 1.97, 2 at 2.13 and 2 at 2.23 Å) [ZrO₆ octahedron, uneven bonds, angles 74 to 105°]", "Ge": "4 O (2 at 1.73, 1 at 1.74 and 1 at 1.77 Å) [GeO₄ tetrahedron, angles 107 to 114°]", "O1": "1 Ge at 1.77 Å and 2 Zr at 2.13 and 2.23 Å", "O2": "2 Ge at 1.73 and 1.74 Å (136° apart)", "O3": "1 Ge at 1.73 Å and 1 Zr at 1.97 Å (Ge–O–Zr 147°)"}, "shortest_distances_of_other_pairs_Å": {"Ge–Ge": 3.22, "Zr–Ge": 3.41, "Zr–Zr": 3.49}, "lowest_mixture_of_other_formulas": [{"formula": "ZrGeO4", "space_group": "I4_1/a", "share_of_atoms": 0.667, "formation_energy_eV_per_atom": -2.801, "structure_is_from": "the Materials Project"}, {"formula": "GeO2", "space_group": "P4_2/mnm", "share_of_atoms": 0.333, "formation_energy_eV_per_atom": -1.818, "structure_is_from": "the Materials Project"}], "energy_above_that_mixture_meV_per_atom": 69}, "structure": {"cell": {"a": 10.239, "b": 9.358, "c": 5.659, "beta": 109.38}, "sites": [["Zr", "4e", 0, 0.1094, 0.25], ["Ge", "8f", 0.2014, 0.4182, 0.2507], ["O", "8f", 0.1159, 0.0618, 0.6303], ["O", "8f", 0.1339, 0.492, 0.9538], ["O", "8f", 0.1455, 0.2426, 0.23]], "relaxed_in": "r²SCAN", "before_relaxation": {"source": "a calculated one from the Alexandria database", "space_group": "C2/c", "cell": {"a": 10.417, "b": 9.474, "c": 5.718, "beta": 109.28}, "sites": [["Zr", "4e", 0, 0.1111, 0.25], ["Ge", "8f", 0.2033, 0.4188, 0.2536], ["O", "8f", 0.1152, 0.0608, 0.6287], ["O", "8f", 0.1353, 0.488, 0.9528], ["O", "8f", 0.1449, 0.2447, 0.2338]]}}, "notes_on_the_results": {"notes": ["Through its 6 O, Zr shares edges with 2 Zr, and corners with 6 Ge. Through its 4 O, Ge shares corners with 3 Zr and 2 Ge (Ge–O–Ge 136°).", "The relaxed crystal is itself among the listed phases, one from Alexandria.", "No moments survive from a start with parallel spins.", "The band gap is indirect, from the zone-boundary point k = (1, 0, 0) to Γ. The least direct gap lies at Γ. Here k is in the reciprocal axes of the conventional cell."]}, "run_times": {"relaxation_and_ground_state": ["The learned potential PET-MAD, first guess at the structure, which DFT may not use (18 atoms): 15 s on 4 vCPUs (AMD EPYC).", "r²SCAN single point (18 atoms, 36 k-points, spin-polarised): 13 s on 4 vCPUs (AMD EPYC).", "r²SCAN single point (18 atoms, 144 k-points): 10 s on 16 vCPUs (AMD EPYC).", "r²SCAN relaxation (18 atoms, 36 k-points, 6 steps): 7 s on 16 vCPUs (AMD EPYC).", "r²SCAN single point with band energies (18 atoms, 36 k-points, bands at 87 k-points): 8 s on 16 vCPUs (AMD EPYC).", "r²SCAN single point with band energies, 2 runs (18 atoms, 36 k-points): 11 s (bands at 17 k-points) and 12 s (bands at 21 k-points) on 4 vCPUs.", "Together these used 10 vCPU-minutes."]}}